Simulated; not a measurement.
{"material": "Im-3m Ta(110) on Imm2 Cu₂SnTe₃(010)", "family": "joints between two conductors", "design": {"substrate": "Cu2SnTe3", "film": "Ta", "fit": 1}, "method": "One abrupt interface between two stoichiometric slabs in vacuum, at 0 K, with the film strained to the substrate. Each crystal was relaxed beforehand in r²SCAN+rVV10 in VASP. The learned potential PET-MAD ranked its faces and endings, and with D3 chose the arrangement, and but for a ferromagnet set the film's thinning and inner displacements and each slab's far face, which DFT holds as they are. r²SCAN+rVV10 in our DFT code (PAW, 480 eV, dipole correction) relaxed up to 6 Å on each side of the interface, and the same atoms of each slab alone, for up to three pairs of endings. The values are those of the pair with the highest work of separation less what its two cuts cost in the potential.", "check_against_measurements": {"summary": "The works were compared with published values for 30 pairs. The 6 pairs of solid elements, whose values rest on estimated surface energies, were 0.27 J/m² off (root mean square), but the 24 of a metal on a carbide, nitride or boride, mostly measured as liquid drops and then raised by 28% (the median by which the solid metals' calculated surface energies exceed their liquids' measured surface tensions), were 1.3 J/m² too high on average, and their differences hardly beat predicting none (1.15 against 1.26 J/m²). The work functions of 41 faces, nearly all of elements, were 0.31 eV off, and 0.11 eV too low on average. Works between other compounds, and the distance, are unchecked. About a fifth of the library was added after this comparison: most of its magnets, ordered alloys and semimetals, every crystal of over 24 atoms, and those with Pr, Nd or a noble gas.", "properties": {"work of separation": {"bar": "missed, with an error in a change of 1.18 J/m², against a bar of 0.45 and 1.44 for predicting no change", "least_change_taken_as_resolved": "1.45 J/m²"}, "contact potential": {"bar": "missed, with an error in a change of 0.41 eV, against a bar of 0.30 and 0.82 for predicting no change", "least_change_taken_as_resolved": "0.45 eV"}}}, "warnings": ["Nothing tests whether the two crystals would react, or whether this interface could be grown. Other faces, endings or oxygen contents can give very different values."], "caution": "Some of these results are doubtful; see the notes after them.", "substrate": {"formula": "Cu2SnTe3", "space_group": "Imm2", "lattice_lengths_A": [4.349, 12.919, 6.039], "face": "(010)", "cells_in_the_ending": 1, "outer_planes_before_relaxing": "CuTe, SnTe at 2.3 Å", "bare_work_function_eV": 4.58}, "film": {"formula": "Ta", "space_group": "Im-3m", "lattice_lengths_A": [3.294, 3.294, 3.294], "face": "(110)", "cells_in_the_ending": 1, "outer_planes_before_relaxing": "Ta, Ta at 2.3 Å", "bare_work_function_eV": 5.03}, "fit": "14 cells of Ta(110) on 4 of Cu₂SnTe₃(010), with [1-13] along [20-1], in 105.1 Å² and 118 atoms; the film is strained by +2.7% and −4.8% in the plane and +1.9% along its normal", "values": {"work_of_separation_J_per_m2": 2.33, "shortest_distance_across_A": 2.61, "contact_potential_eV": 0.45}, "standard_errors": {}, "definitions": {"work_of_separation_J_per_m2": "The energy to part the interface into two relaxed slabs, with the film still strained.", "shortest_distance_across_A": "The shortest distance between an atom of the substrate and one of the film.", "contact_potential_eV": "The film's work function less the substrate's, on the bare faces that join."}, "search": ["the learned potential PET-MAD, with D3's dispersion, relaxed 32 placings, and has a work of separation of 2.28 J/m² for this one", "Cu₂SnTe₃ ends, before relaxing and in one cell of its face, in CuTe, SnTe at 2.3 Å"], "other_endings": [], "bonding": "shortest distance across 2.61 Å (Ta–Cu, the film's atom first); contacts within 1.17 times their covalent radii and 0.7 Å of both atoms' shortest: Ta–Cu 13.3 per nm² at 2.61–3.33 Å, Ta–Te 13.3 per nm² at 2.69–3.29 Å", "structure": {"cell_A": [[8.699, 6.039, 0.0], [-8.699, 6.039, 0.0], [0.0, 0.0, 35.84]], "symbols": "Te Cu Sn Te Cu Te Te Cu Sn Te Cu Te Te Cu Sn Te Cu Te Te Cu Sn Te Cu Te Te Cu Sn Te Cu Te Te Cu Sn Te Cu Te Te Cu Sn Te Cu Te Te Cu Sn Te Cu Te Ta Ta Ta Ta Ta Ta Ta Ta Ta Ta Ta Ta Ta Ta Ta Ta Ta Ta Ta Ta Ta Ta Ta Ta Ta Ta Ta Ta Ta Ta Ta Ta Ta Ta Ta Ta Ta Ta Ta Ta Ta Ta Ta Ta Ta Ta Ta Ta Ta Ta Ta Ta Ta Ta Ta Ta Ta Ta Ta Ta Ta Ta Ta Ta Ta Ta Ta Ta Ta Ta", "substrate_atoms": 48, "positions_from_the_learned_potential_A": [[6.51, 4.52, 6.52], [-4.36, 5.58, 7.23], [-2.18, 9.24, 8.93], [-0.01, 7.4, 8.97], [0.0, 6.04, 11.16], [6.52, 4.7, 11.28], [0.03, 7.6, 13.24], [-2.1, 9.0, 13.16], [-4.28, 6.2, 15.05], [-2.37, 10.35, 15.36], [5.43, 4.01, 17.82], [-4.37, 7.37, 17.72], [2.16, 4.52, 6.52], [-0.01, 11.62, 7.23], [2.17, 3.2, 8.93], [-4.36, 7.4, 8.97], [-4.35, 6.04, 11.16], [2.17, 4.7, 11.28], [-4.39, 7.87, 12.91], [2.06, 3.02, 13.21], [-0.03, 0.11, 15.71], [2.09, 4.35, 15.44], [2.61, 3.59, 17.86], [-0.3, 2.53, 17.81], [2.16, 10.56, 6.52], [-0.01, 5.58, 7.23], [2.17, 9.24, 8.93], [4.34, 7.4, 8.97], [4.35, 6.04, 11.16], [-6.52, 4.7, 11.28], [4.37, 7.73, 13.04], [2.16, 8.98, 13.13], [0.07, 6.47, 15.95], [2.35, 10.41, 15.29], [-5.78, 4.02, 17.86], [0.07, 9.52, 17.87], [-2.19, 4.52, 6.52], [4.34, 5.58, 7.23], [-2.18, 3.2, 8.93], [-0.01, 1.37, 8.97], [0.0, 0.0, 11.16], [-2.17, 4.7, 11.28], [-0.01, 1.54, 13.22], [-2.12, 2.96, 13.16], [4.26, 6.19, 15.37], [-2.06, 4.55, 15.27], [-2.42, 4.41, 17.84], [4.72, 8.01, 17.72], [-0.92, 4.99, 29.32], [-2.47, 4.77, 27.06], [-0.92, 4.99, 24.67], [-2.46, 4.76, 22.23], [-0.82, 4.95, 19.94], [-2.17, 2.4, 29.32], [4.98, 8.22, 27.06], [-2.16, 2.4, 24.67], [4.97, 8.23, 22.26], [-2.17, 2.42, 19.9], [-2.79, 7.14, 29.32], [-4.34, 6.93, 27.06], [-2.78, 7.15, 24.67], [-4.31, 6.92, 22.23], [-2.66, 7.07, 19.92], [-4.03, 4.55, 29.32], [-5.58, 4.34, 27.06], [-4.03, 4.56, 24.67], [-5.55, 4.35, 22.31], [-4.07, 4.56, 19.93], [3.42, 8.01, 29.32], [1.87, 7.79, 27.06], [3.43, 8.01, 24.67], [1.83, 7.8, 22.34], [3.28, 8.03, 20.04], [2.18, 5.42, 29.32], [0.63, 5.21, 27.06], [2.19, 5.42, 24.67], [0.64, 5.19, 22.29], [2.2, 5.42, 19.98], [4.05, 3.26, 29.32], [2.5, 3.05, 27.06], [4.05, 3.26, 24.67], [2.56, 3.05, 22.35], [4.09, 3.28, 19.98], [-5.9, 6.71, 29.32], [-7.45, 6.5, 27.06], [-5.89, 6.71, 24.67], [-7.46, 6.5, 22.28], [-5.93, 6.67, 19.93], [1.56, 10.16, 29.32], [0.01, 9.95, 27.06], [1.57, 10.16, 24.67], [-0.04, 9.96, 22.3], [1.54, 10.22, 20.09], [0.32, 7.57, 29.32], [-1.23, 7.36, 27.06], [0.32, 7.58, 24.67], [-1.23, 7.35, 22.29], [0.3, 7.54, 19.98], [0.94, 2.83, 29.32], [-0.61, 2.62, 27.06], [0.94, 2.83, 24.67], [-0.62, 2.61, 22.27], [1.09, 2.85, 20.09], [-0.3, 0.24, 29.32], [6.85, 6.07, 27.06], [-0.3, 0.24, 24.67], [6.83, 6.08, 22.24], [-0.31, 0.28, 19.92], [-1.55, 9.73, 29.32], [-3.1, 9.52, 27.06], [-1.54, 9.73, 24.67], [-3.11, 9.52, 22.31], [-1.64, 9.78, 20.01], [5.29, 5.85, 29.32], [3.74, 5.64, 27.06], [5.29, 5.85, 24.67], [3.74, 5.66, 22.28], [5.23, 5.9, 19.9]], "relaxed_positions_A": [[6.51, 4.52, 6.52], [-4.36, 5.58, 7.23], [-2.18, 9.24, 8.93], [-0.01, 7.4, 8.97], [0.0, 6.04, 11.16], [6.52, 4.7, 11.28], [0.03, 7.6, 13.25], [-2.11, 8.96, 13.11], [-4.27, 6.13, 15.05], [-2.4, 10.34, 15.3], [5.39, 4.03, 17.79], [-4.34, 7.41, 17.7], [2.16, 4.52, 6.52], [-0.01, 11.62, 7.23], [2.17, 3.2, 8.93], [-4.36, 7.4, 8.97], [-4.35, 6.04, 11.16], [2.17, 4.7, 11.28], [-4.4, 7.85, 12.94], [2.06, 3.01, 13.2], [-0.05, 0.08, 15.67], [2.03, 4.38, 15.41], [2.67, 3.73, 17.83], [-0.31, 2.43, 17.81], [2.16, 10.56, 6.52], [-0.01, 5.58, 7.23], [2.17, 9.24, 8.93], [4.34, 7.4, 8.97], [4.35, 6.04, 11.16], [-6.52, 4.7, 11.28], [4.39, 7.74, 13.04], [2.16, 8.96, 13.11], [0.08, 6.54, 15.98], [2.34, 10.36, 15.3], [-5.75, 4.03, 17.87], [-0.02, 9.69, 17.9], [-2.19, 4.52, 6.52], [4.34, 5.58, 7.23], [-2.18, 3.2, 8.93], [-0.01, 1.37, 8.97], [0.0, 0.0, 11.16], [-2.17, 4.7, 11.28], [-0.02, 1.55, 13.19], [-2.12, 2.98, 13.18], [4.22, 6.19, 15.36], [-1.99, 4.56, 15.3], [-2.38, 4.38, 17.87], [4.76, 8.07, 17.71], [-0.93, 4.95, 29.32], [-2.48, 4.74, 27.07], [-0.92, 4.95, 24.68], [-2.45, 4.72, 22.25], [-0.81, 4.9, 19.93], [-2.17, 2.36, 29.32], [4.98, 8.19, 27.07], [-2.16, 2.36, 24.68], [4.97, 8.2, 22.28], [-2.17, 2.37, 19.92], [-2.79, 7.1, 29.32], [-4.34, 6.89, 27.07], [-2.79, 7.11, 24.68], [-4.31, 6.87, 22.24], [-2.64, 7.0, 19.91], [-4.03, 4.52, 29.32], [-5.58, 4.3, 27.07], [-4.03, 4.52, 24.68], [-5.56, 4.32, 22.33], [-4.04, 4.54, 19.92], [3.42, 7.97, 29.32], [1.87, 7.75, 27.07], [3.43, 7.97, 24.68], [1.84, 7.77, 22.33], [3.26, 8.02, 20.01], [2.18, 5.38, 29.32], [0.63, 5.17, 27.07], [2.18, 5.38, 24.68], [0.65, 5.15, 22.31], [2.21, 5.39, 19.94], [4.04, 3.22, 29.32], [2.49, 3.01, 27.07], [4.05, 3.23, 24.68], [2.54, 3.03, 22.35], [4.09, 3.24, 19.96], [-5.9, 6.67, 29.32], [-7.45, 6.46, 27.07], [-5.89, 6.68, 24.68], [-7.47, 6.46, 22.29], [-5.94, 6.6, 19.9], [1.56, 10.12, 29.32], [0.01, 9.91, 27.07], [1.56, 10.13, 24.68], [-0.04, 9.92, 22.33], [1.55, 10.17, 20.08], [0.32, 7.54, 29.32], [-1.23, 7.32, 27.07], [0.32, 7.54, 24.68], [-1.22, 7.31, 22.3], [0.3, 7.51, 19.91], [0.94, 2.79, 29.32], [-0.61, 2.58, 27.07], [0.94, 2.79, 24.68], [-0.61, 2.58, 22.3], [1.13, 2.82, 20.06], [-0.31, 0.2, 29.32], [6.84, 6.03, 27.07], [-0.3, 0.21, 24.68], [6.83, 6.04, 22.26], [-0.31, 0.17, 19.91], [-1.55, 9.69, 29.32], [-3.1, 9.48, 27.07], [-1.54, 9.7, 24.68], [-3.12, 9.47, 22.34], [-1.71, 9.71, 20.03], [5.29, 5.81, 29.32], [3.74, 5.6, 27.07], [5.29, 5.81, 24.68], [3.74, 5.62, 22.31], [5.19, 5.85, 19.88]], "largest_force_eV_per_A": 0.059}, "notes_on_the_results": {"warnings": ["The interface has rearranged, moving an atom of Te in Cu₂SnTe₃ by 2.0 Å. The work includes that, and another search could end elsewhere."]}, "run_times": ["structure search with the learned potential PET-MAD and D3 (118 atoms): 231 s on 16 vCPUs (AMD EPYC).", "r²SCAN+rVV10 relaxation of a slab in our DFT code, 3 runs (48 to 118 atoms): 55 to 311 s each on 16 vCPUs (AMD EPYC, Intel Xeon).", "r²SCAN+rVV10 single point of a slab in our DFT code, 3 runs (48 to 118 atoms): 170 to 914 s each on 16 vCPUs (Intel Xeon)."]}